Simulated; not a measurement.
{"formula": "C14H18CuMo4N10O13", "space_group": "P-1", "property": "band gap", "method": {"name": "HSE06, without phonons or spin–orbit coupling", "program": "dft", "known_error": "In our tests on nine magnetic oxides of copper, HSE06's gap was always wider than the measured one, by 1.4 eV on average."}, "notes": ["The least direct gap is taken within one spin.", "Excitations within a partly filled d shell can absorb light far below this gap.", "Coordinates of k are in the reciprocal axes of the conventional cell.", "The remaining notes are on the crystal's structure and ground state.", "r²SCAN binds monovalent Cu in oxides too weakly against divalent Cu and the metal, by about 0.1 eV for each Cu atom in our test against measurement. So it makes Cu₂O unstable against CuO and Cu, though the real one is stable.", "r²SCAN+rVV10 can choose the wrong magnetic order, or give one to a crystal that really has none."], "caution": "The crystal's structure or ground state is in some doubt; see the notes after the results.", "values": {"band_gap_eV": 3.11, "gap_type": "between opposite spins", "valence_top_at": "zone-boundary point k = (0, 0.5, 0)", "conduction_bottom_at": "zone-boundary point k = (0.5, 0, −0.5)", "least_direct_gap_eV": 3.19, "least_direct_gap_at": "zone-boundary point k = (0, 0.5, 0)", "sizes_of_the_largest_moments_within_atomic_spheres_μB": {"Cu": 0.76}}, "structure": {"cell": {"a": 7.653, "b": 8.137, "c": 10.301, "alpha": 72.91, "beta": 87.89, "gamma": 79.97}, "sites": [["Cu", "1a", 0, 0, 0], ["Mo", "2i", 0.1619, 0.388, 0.8981], ["Mo", "2i", 0.4124, 0.6521, 0.0719], ["C", "2i", 0.1338, 0.9576, 0.2781], ["C", "2i", 0.1451, 0.3032, 0.5282], ["C", "2i", 0.2321, 0.118, 0.5606], ["C", "2i", 0.2408, 0.1966, 0.2423], ["C", "2i", 0.2561, 0.0065, 0.4801], ["C", "2i", 0.3429, 0.8433, 0.5606], ["C", "2i", 0.3976, 0.6812, 0.5211], ["O", "1c", 0, 0.5, 0], ["O", "2i", 0.0566, 0.2188, 0.88], ["O", "2i", 0.1273, 0.5415, 0.7447], ["O", "2i", 0.2853, 0.8401, 0.9744], ["O", "2i", 0.3086, 0.5818, 0.2231], ["O", "2i", 0.3538, 0.4816, 0.9861], ["O", "2i", 0.3973, 0.2633, 0.8714], ["N", "2i", 0.1175, 0.0415, 0.1484], ["N", "2i", 0.1868, 0.1903, 0.1254], ["N", "2i", 0.2106, 0.0519, 0.3415], ["N", "2i", 0.3047, 0.0186, 0.6817], ["N", "2i", 0.371, 0.8523, 0.6847], ["H", "2i", 0.0273, 0.3257, 0.4643], ["H", "2i", 0.0962, 0.8328, 0.326], ["H", "2i", 0.1084, 0.3413, 0.6198], ["H", "2i", 0.2318, 0.3907, 0.4696], ["H", "2i", 0.2834, 0.6201, 0.5144], ["H", "2i", 0.3001, 0.2996, 0.2589], ["H", "2i", 0.3062, 0.0524, 0.769], ["H", "2i", 0.4616, 0.707, 0.4221], ["H", "2i", 0.4879, 0.5874, 0.5977]], "relaxed_in": "r²SCAN+rVV10", "starting_structure": "a measured one from the Crystallography Open Database"}, "ground_state": {"method": "r²SCAN+rVV10", "program": "dft", "energy_above_hull_meV_per_atom": 195, "band_gap_eV": 1.7, "magnetic_order": "ferromagnetic", "kind_of_order_is_decided_in_this_method": false}, "notes_on_the_results": {"notes": ["The valence top is in the majority spin, and the conduction bottom in the other.", "The remaining notes are on the crystal's structure and ground state.", "The magnetic order is undecided, since the lowest states are too close to rank with confidence. The spins lie 7.7 Å or more apart and hardly couple, so they would be paramagnetic at all but the lowest temperatures.", "The gap depends on the order: in r²SCAN+rVV10 and on the same k-points, another state, with opposed spins and no net moment, has a gap that is 0.06 eV wider."]}, "run_times": {"this_property": ["HSE06 single point with band energies (60 atoms, 18 k-points, bands at 6 k-points, spin-polarised): 77 s on 32 vCPUs (AMD EPYC)."]}}